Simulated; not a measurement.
{"formula": "CrCmOTe2", "space_group": "C2/m", "property": "relaxed structure and formation energy", "method": {"name": "r²SCAN", "program": "dft", "known_error": "On compounds of Pa to Cm in our tests, with or without rVV10, it missed over 50 measured formation enthalpies by 0.07 to 0.08 eV per atom and 147 volumes by 2.2% on average."}, "notes": ["DFT took every step of the relaxation. No distortion of lower symmetry was looked for, except any that an order of spins or orbitals brings, so the crystal may be unstable against one.", "The values with spin–orbit coupling rest on a further run, with no atom moved and the spins started along c. All the others leave it out. With Pa to Cm we haven't tested the coupling's effect on the formation energy against measurement, and it can differ much between functionals and between programs.", "The hull is built from a list of measured and predicted phases of these elements, in the same method. Most of those were relaxed by a learned potential and then loosely by DFT, which in a few left the potential's cell as it was.", "In our tests the cohesive energies of 22 transition metals missed by 0.4 eV per atom on average, and a compound carries its elements' errors in proportion.", "In our tests the cohesive energies of Th to Cm missed by up to 1 eV per atom.", "The density takes Cm's mass number as 247.", "The states at the Fermi level are averaged over about 0.1 eV.", "A label such as Cr1 counts that element's sites, in the structure's order.", "Our list of phases has no other structure of this formula, so none was compared.", "Nearly all the compounds of Cm from which the hull is built are copies of like elements' compounds, so a missing competing phase is likelier than usual.", "Curium has no stable isotope, so this crystal is radioactive.", "r²SCAN can give a metal moments that are too large, or that the real one lacks, and can choose the wrong order."], "values": {"formation_energy_eV_per_atom": -1.678, "energy_above_hull_meV_per_atom": 78, "cohesive_energy_eV_per_atom": 4.61, "band_gap_eV": 0.0, "states_at_fermi_level_per_eV_per_atom": 0.16, "unenhanced_sommerfeld_coefficient_mJ_per_K2_per_mol_of_atoms": 0.37, "density_g_per_cm3": 8.7, "volume_Å3_per_atom": 21.77, "magnetic_order": "antiferromagnetic", "kind_of_order_is_decided_in_this_method": true, "net_moment_μB_per_formula_unit": 0.0, "formation_energy_with_spin_orbit_eV_per_atom": -1.658, "band_gap_with_spin_orbit_eV": 0.0, "states_at_fermi_level_with_spin_orbit_per_eV_per_atom": 0.16, "dimensions_of_bonding": 3, "is_polar": false, "nearest_neighbours_Å": {"Cr–O": 2.06, "Cm–O": 2.35, "Cr–Te": 2.69}, "neighbours": {"Cr1": "6 Te (4 at 2.69 and 2 at 2.75 Å) [CrTe₆ octahedron, angles 83 to 97°]", "Cr2": "2 O at 2.06 Å (180° apart) and 4 Te at 2.79 Å [CrO₂Te₄ octahedron, angles 87 to 93°]", "Cm": "3 O (1 at 2.35 and 2 at 2.38 Å), 6 Te at 3.29 to 3.80 Å, 3 Cr (1 at 3.65 and 2 at 3.69 Å) and 2 Cm at 3.68 Å [1 more Te at 3.95 Å]", "O": "1 Cr at 2.06 Å and 3 Cm (1 at 2.35 and 2 at 2.38 Å)", "Te1": "3 Cr (1 at 2.75 and 2 at 2.79 Å) and 3 Cm (1 at 3.29 and 2 at 3.43 Å)", "Te2": "2 Cr at 2.69 Å (97° apart) and 3 Cm (2 at 3.37 and 1 at 3.80 Å)"}, "lowest_mixture_of_other_formulas": [{"formula": "Cr2Te3", "space_group": "P-31c", "share_of_atoms": 0.5, "formation_energy_eV_per_atom": -0.459, "structure_is_from": "the Materials Project"}, {"formula": "Cm2O2Te", "space_group": "I4/mmm", "share_of_atoms": 0.5, "formation_energy_eV_per_atom": -3.053, "structure_is_by_analogy": true}], "energy_above_that_mixture_meV_per_atom": 78}, "structure": {"cell": {"a": 12.052, "b": 4.044, "c": 8.942, "beta": 92.52}, "sites": [["Cr", "2a", 0, 0, 0], ["Cr", "2d", 0, 0.5, 0.5], ["Cm", "4i", 0.2183, 0, 0.3317], ["O", "4i", 0.3344, 0, 0.5503], ["Te", "4i", 0.0541, 0, 0.7048], ["Te", "4i", 0.3547, 0, 0.9571]], "relaxed_in": "r²SCAN", "before_relaxation": {"source": "a guess, made by putting other elements into another crystal's structure, with its cell estimated from like compounds, by learned potentials and a fit to DFT's volumes", "space_group": "C2/m", "cell": {"a": 12.054, "b": 3.962, "c": 9.329, "beta": 95.08}, "sites": [["Cr", "2a", 0, 0, 0], ["Cr", "2d", 0, 0.5, 0.5], ["Cm", "4i", 0.2119, 0, 0.3424], ["O", "4i", 0.3357, 0, 0.5467], ["Te", "4i", 0.0609, 0, 0.7085], ["Te", "4i", 0.3513, 0, 0.9351]]}}, "notes_on_the_results": {"notes": ["Through its 6 Te, Cr1 shares faces with 2 Cm, edges with 2 Cr and 4 Cm, and corners with 4 Cr (Cr–Te–Cr 125°) and 4 Cm. Through its 2 O and 4 Te, Cr2 shares faces with 2 Cm, edges with 2 Cr and 4 Cm, and corners with 4 Cr (Cr–Te–Cr 125°) and 4 Cm. Through its 3 O and 6 Te, Cm shares faces with 2 Cr and 2 Cm, edges with 4 Cr and 4 Cm, and corners with 4 Cr and 4 Cm.", "The formation energy is relative to antiferromagnetic bcc Cr, antiferromagnetic distorted double hcp Cm, O₂ molecules and trigonal Te.", "The relaxed crystal is itself among the listed phases, one built by analogy with a form of GdCrOTe₂.", "Its electrons could fill whole bands, but these overlap the next by at least 0.92 eV."]}, "run_times": {"relaxation_and_ground_state": ["r²SCAN single point (10 atoms, 48 k-points, spin-polarised): 54 s on 4 vCPUs (Intel Xeon).", "r²SCAN single point, 25 runs (spin-polarised): from 13 s (10 atoms, 225 k-points, light settings) to 2.3 min (10 atoms, 384 k-points) on 16 vCPUs, summing to 26 min.", "r²SCAN relaxation, 4 runs (spin-polarised): from 72 s (10 atoms, 180 k-points, 8 steps) to 3.8 min (10 atoms, 162 k-points, 7 steps) on 16 vCPUs, summing to 9.2 min.", "r²SCAN single point with band energies (20 atoms, 192 k-points, bands at 159 k-points, spin-polarised): 2.1 min on 16 vCPUs (AMD EPYC).", "r²SCAN single point with density of states (20 atoms, 48 k-points, 384-point k-mesh for the density of states, spin-polarised): 48 s on 16 vCPUs (Intel Xeon).", "r²SCAN+SOC single point with density of states (20 atoms, 48 k-points, 384-point k-mesh for the density of states): 11 min on 16 vCPUs (AMD EPYC).", "Together these used 13 vCPU-hours."]}}